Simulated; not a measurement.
{"title": "Co-reactant's ligand exchange, on α-cristobalite SiO₂(101) with 4.9 single silanols per nm²: first NbF₅ monomer binds at O–H and loses F as HF; and in this step H₂O replaces the grafted group's F with OH, releasing HF", "sort": "co-reactant's ligand exchange", "process": "Steps of this sort occur in a co-reactant's half-cycle of atomic layer deposition. These molecules and this surface are one of many combinations that were calculated for comparison, and need not be a working process.", "equation": "O–NbF₄* + H₂O → O–NbF₃(OH)* + HF", "notation": "A star marks what is bound to the surface. The atoms before a grafted atom count the surface's hydrogens that its ligands have taken, and it may be bonded to more.", "surface": "α-cristobalite SiO₂(101) with 4.9 single silanols per nm², carrying the product of O–H* + NbF₅ → O–NbF₄* + HF. Its Nb atom is bonded to one O and one OH of the face's own", "molecules": ["NbF₅, niobium pentafluoride", "H₂O, water", "HF, hydrogen fluoride"], "series": [{"series": "on α-cristobalite SiO₂(101) with 4.9 single silanols per nm²: first MF₅ binds at O–H and loses F as HF; and in this step H₂O replaces the grafted group's F with OH, releasing HF", "what_changes": "the central atom M", "here": "Nb"}, {"series": "on α-cristobalite SiO₂(101) with 4.9 single silanols per nm²: first NbL₅ binds at O–H and loses L as HL; and in this step H₂O replaces the grafted group's L with OH, releasing HL", "what_changes": "the ligand L", "here": "F"}, {"series": "on α-cristobalite SiO₂(101) with 4.9 single silanols per nm²: first NbF₅ monomer binds at O–H and loses F as HF; and in this step HY replaces the grafted group's F with Y, releasing HF", "what_changes": "the molecule HY", "here": "H₂O"}, {"series": "on α-cristobalite SiO₂(101) with 4.9 single silanols per nm²: first NbF₅ monomer binds at O–H and loses F as HF; and in this step H₂O replaces the grafted group's F with OH, releasing HF, with or without a helper, whose own adsorption counts in energies from the gas", "what_changes": "the helping molecule", "here": "none"}], "method": {"slab": "The slab was cut from the bulk crystal, with two sheets of tetrahedra. Its lowest layers are held at the bulk's places, and their cut bonds are capped with H. Its top was annealed with the learned potential PET-MAD-S 1.6, and r²SCAN+rVV10 then chose among several forms. The cell has r²SCAN+rVV10's own lattice constants. For this record DFT relaxed all but the 40 held atoms of the slab's 116 (NbSi₃₂H₁₅O₆₄F₄), in a periodic cell of 12.86 by 12.86 Å at 99° (1.63 nm²) that is 25 Å high. Any DFT that went into making the slab beforehand, as for its lattice constants, was done in our DFT code, another plane-wave PAW code.", "dft": "Plane-wave PAW DFT in VASP 6.6.1, with a cutoff of 500 eV, the Γ point alone, Gaussian smearing of 0.01 eV and a dipole correction. Each gas is one molecule in a box, at the same cutoff. The PAW datasets are VASP's F_GW_new, H_GW, Nb_sv_GW, O_GW_new and Si, whose projectors are applied in real space on slabs. Structures were converged on r²SCAN+rVV10's own forces, to 0.03 eV/Å unless a doubt says otherwise, by our optimiser, in which a learned potential only chooses the next point. Each energy is then a single point from a fresh start, with its total moment held at a whole number. Where a closed shell on a slab had orbitals that polarise easily, or a narrow gap, a start with opposed moments was tried too, and a triplet if that won, if the gap was narrow or, in r²SCAN+rVV10, if one atom had filled and empty levels close together. A molecule with a small gap was tried at other total moments. Other methods began from r²SCAN+rVV10's moments, and on a slab kept an open shell's total. The lowest state is given, and that search can miss a lower one. The values in HSE06-D3(BJ), rev-vdW-DF2 and RPBE are such single points on r²SCAN+rVV10's structures, and not those methods' own minima or saddles. RPBE has no dispersion term, so can put a state that dispersion binds, as it does a large adsorbed molecule, far too high. Short launches in RPBE start each run, seed its spins, and print the charges of r²SCAN+rVV10's orbitals, which they then hold still. Their energies and forces, of which VASP can warn, aren't used.", "search": "Paths were searched with the potential PET-MAD (PET-MAD-S 1.6, learned from r²SCAN without spin), with D3(BJ) added. From 11 choices of reacting atoms it relaxed 218 poses with the bonds half made, tried to climb from 32 of them to saddles, and drove the bonds from 20 other starts, and found 22 paths, repeats included. The choices were of these sorts: at the grafted Nb, with the molecule's hydrogen going straight to the F; at the grafted Nb, with the molecule's proton passed on by an OH bonded to one Nb and one Si; at the grafted Nb, with the molecule's proton passed on by an OH bonded to one Si. A second learned potential made 175 further searches for saddles and relaxed 200 poses of the adsorbed gas. 5 of the lowest paths were then tried in DFT. The record gives one that runs downhill from the gas if there is one, and otherwise the lowest, preferring those without side reactions. Each saddle has a negative curvature in DFT, and was followed down on both sides. A lower path, or another reaction altogether, may exist. Any barrier between the gas and the path's start wasn't searched for in DFT.", "clusters": "A value “on a cluster” is the slab's in HSE06-D3(BJ), plus the named method's less HSE06-D3(BJ)'s on H7F4NbO3Si, which is cut from each structure around the reacting atoms, with H on its 4 cut bonds. A gas is its own cluster. Those runs are PySCF's, all-electron and scalar-relativistic (X2C), with density fitting and no counterpoise correction. The functionals are in x2c-TZVPPall with added diffuse functions, and the VV10 and rVV10 terms are evaluated on densities that were converged without them. CCSD(T) is on restricted Hartree–Fock orbitals in x2c-TZVPPall, with a frozen core, and without the empty natural orbitals that MP2 and HSE06 hardly fill. MP2 adds those orbitals and the step to x2c-QZVPPall with diffuse functions, without extrapolating. Whatever the cluster leaves out, such as most of a molecule's binding by dispersion, stays the hybrid's. As a test of the cut, the change from r²SCAN+rVV10 to HSE06-D3(BJ) in the barrier differs by 0.04 eV between cluster and slab, or 4% of that value. In six other cases, ωB97M-V's values on a cluster lay a mean 0.07 eV (6%) from its values on the whole slab in our DFT code, mostly binding more, and 0.19 eV (25%) for one adsorption.", "zero_point_terms": "They are harmonic, from the vibrations of 12 atoms at and around the reacting bonds, with all the others held. Each is for r²SCAN+rVV10's own states, and needn't suit a method whose value is between others. DFT's are from central differences of 0.03 Å, which soften the turning of an X–H, so that a free H₂'s or HF's reads up to about 200i cm⁻¹. "}, "known_errors": ["This sort of step missed our check against measurements. Against 4 measured apparent activation energies, of silanes with silica's OH and of water with Al–CH₃, with zero-point terms added, r²SCAN+rVV10 was off by 0.27 eV on average (31% of their mean size), and too low in 2. On the same structures the error was 0.26 eV (30%) in HSE06-D3(BJ), 0.28 eV (33%) in rev-vdW-DF2, 0.48 eV (56%) in RPBE. Of 5 differences over 0.3 eV between those cases, r²SCAN+rVV10 had the right sign in 3, and was off by 0.45 eV (55%) on average. One reference was measured in supercritical CO₂, and one is our slope through two measured rates. No barrier of a metal precursor, or on a nitride, was checked. As a rough test of energies, one molecule's ligand exchanges in r²SCAN+rVV10 released this share of a whole cycle's measured heat, which includes the film's condensation: 72% for Al₂O₃. These checks, and any counts of repeated searches, are from calculations in our DFT code, another code. On our DFT code's structures for 81 cases, VASP's barriers and energies differed from that code's by a mean 0.016 eV in r²SCAN+rVV10 (1.4% of their mean size), by 0.009 eV or less in HSE06-D3(BJ) and RPBE (under 1%), and by 0.031 eV in rev-vdW-DF2 (3%). In the 38 quickest of 64 cases that were repeated whole, r²SCAN+rVV10's values differed by a median 0.013 eV (1%). But three of those searches ended with another path or site, and had values up to fourfold, or 1.5 eV, apart.", "In 97 random steps of this kind, searched with one potential, a second search with twice the tries found a path more than 0.1 eV lower, or one with no barrier, in 16, where barriers averaged 0.9 eV. Three slower ones hadn't ended, and neither search can find a mechanism that wasn't among its routes.", "In our DFT code, a finer k-mesh moved barriers and reaction energies by under 0.01 eV on average (under 1%), and by 0.17 eV at most.", "Energies are electronic ones, extrapolated to no smearing, with no zero-point, thermal or entropy terms and no spin–orbit coupling. They hold for this slab and coverage, and the slab's size wasn't varied for this case."], "reacting_bonds": {"site_and_mechanism": "at the grafted Nb, with the molecule's proton passed on by an OH bonded to one Nb and one Si", "bonds_to_form": ["Nb112–O117", "H118–O104", "H108–F115"], "bonds_to_break": ["O117–H118", "O104–H108"], "bonds_free_to_break_or_stay": ["Nb112–F115"]}, "outcome": "One saddle was found on the path. The path's largest rise is from the adsorbed complex to the products apart.", "values": [{"quantity": "barrier", "definition": "The energy of the saddle less that of the adsorbed complex. The path itself starts 0.35 eV above the latter, and no barrier between those two was calculated.", "eV": {"r²SCAN+rVV10": 0.88, "CCSD(T) on a cluster": 0.89, "HSE06-D3(BJ)": 0.85, "rev-vdW-DF2": 0.87, "RPBE": 0.71, "ωB97M-V on a cluster": 0.89}, "agreement": "The slab's 3 methods with dispersion span 0.03 eV, or 3% of r²SCAN+rVV10's value.", "zero_point_term_to_add_eV": {"r²SCAN+rVV10": -0.04}}, {"quantity": "saddle's energy from the gas", "definition": "The energy of the saddle less that of the reactants apart. It's negative where the saddle lies below the gas's level.", "eV": {"r²SCAN+rVV10": -0.09, "CCSD(T) on a cluster": 0.04, "HSE06-D3(BJ)": -0.03, "rev-vdW-DF2": -0.04, "RPBE": 0.26, "ωB97M-V on a cluster": 0.03}, "agreement": "The slab's 3 methods with dispersion agree on the sign, and span 0.06 eV. RPBE, without dispersion, has the opposite sign to r²SCAN+rVV10. CCSD(T) on a cluster has the opposite sign to r²SCAN+rVV10. ωB97M-V on a cluster has the opposite sign to r²SCAN+rVV10.", "zero_point_term_to_add_eV": {"r²SCAN+rVV10": 0.04}}, {"quantity": "reverse barrier", "definition": "The energy of the saddle less that of the path's end.", "eV": {"r²SCAN+rVV10": 0.02, "CCSD(T) on a cluster": 0.03, "HSE06-D3(BJ)": 0.03, "rev-vdW-DF2": 0.04, "RPBE": 0.0, "ωB97M-V on a cluster": 0.03}, "agreement": "The slab's 3 methods with dispersion span 0.02 eV.", "zero_point_term_to_add_eV": {"r²SCAN+rVV10": 0.0}}, {"quantity": "largest rise", "definition": "Each method's own largest rise from one state to a later one, between the reactants and the products, among the states that it calculated. In r²SCAN+rVV10 it's from the adsorbed complex to the products apart.", "eV": {"r²SCAN+rVV10": 1.43, "CCSD(T) on a cluster": 1.22, "HSE06-D3(BJ)": 1.3, "rev-vdW-DF2": 1.33, "RPBE": 0.95, "ωB97M-V on a cluster": 1.29}, "agreement": "The slab's 3 methods with dispersion span 0.13 eV, or 9% of r²SCAN+rVV10's value.", "zero_point_term_to_add_eV": {"r²SCAN+rVV10": -0.1}}, {"quantity": "adsorption energy", "definition": "The energy of the adsorbed complex less that of the reactants apart. It's negative where the gas binds, before it reacts. Only places near the reacting sites were searched.", "eV": {"r²SCAN+rVV10": -0.97, "CCSD(T) on a cluster": -0.84, "HSE06-D3(BJ)": -0.89, "rev-vdW-DF2": -0.9, "RPBE": -0.45, "ωB97M-V on a cluster": -0.85}, "agreement": "The slab's 3 methods with dispersion agree on the sign, and span 0.08 eV, or 8% of r²SCAN+rVV10's value. RPBE, without dispersion, has the same sign as r²SCAN+rVV10.", "zero_point_term_to_add_eV": {"r²SCAN+rVV10": 0.08}}, {"quantity": "reaction energy", "definition": "The energy of the products apart less that of the reactants apart. It's negative where the step releases energy. The surface after was relaxed from this path's end, and may not be in its lowest form.", "eV": {"r²SCAN+rVV10": 0.46, "CCSD(T) on a cluster": 0.38, "HSE06-D3(BJ)": 0.41, "rev-vdW-DF2": 0.43, "RPBE": 0.5, "ωB97M-V on a cluster": 0.44}, "agreement": "The slab's 3 methods with dispersion agree on the sign, and span 0.05 eV, or 11% of r²SCAN+rVV10's value. RPBE, without dispersion, has the same sign as r²SCAN+rVV10.", "zero_point_term_to_add_eV": {"r²SCAN+rVV10": -0.02}}, {"quantity": "reaction energy to the lowest product found", "definition": "The same equation's energy, to the lowest product of a separate search over sites and conformers, which a learned potential proposed and DFT relaxed. No path to that product was calculated. This case's series take this value. Its route or site, before it relaxed: at the grafted Nb, with the molecule's hydrogen going straight to the F. In it Nb112 is bonded to F113, O117, F115, O98, F116 and O104; O117 is bonded to H119 and Nb112.", "eV": {"r²SCAN+rVV10": 0.22, "HSE06-D3(BJ)": 0.18, "rev-vdW-DF2": 0.18, "RPBE": 0.36}, "agreement": "The slab's 3 methods with dispersion agree on the sign, and span 0.04 eV, or 18% of r²SCAN+rVV10's value. RPBE, without dispersion, has the same sign as r²SCAN+rVV10."}, {"quantity": "reaction energy before anything leaves", "definition": "The energy of the path's end less that of the reactants apart.", "eV": {"r²SCAN+rVV10": -0.11, "CCSD(T) on a cluster": 0.01, "HSE06-D3(BJ)": -0.06, "rev-vdW-DF2": -0.08, "RPBE": 0.26, "ωB97M-V on a cluster": 0.01}, "agreement": "The slab's 3 methods with dispersion agree on the sign, and span 0.05 eV, or 45% of r²SCAN+rVV10's value. RPBE, without dispersion, has the opposite sign to r²SCAN+rVV10.", "zero_point_term_to_add_eV": {"r²SCAN+rVV10": 0.04}}, {"quantity": "desorption energy of what leaves", "definition": "The energy of the products apart less that of the path's end. It includes the surface's relaxation afterwards, and no barrier to it was searched for.", "eV": {"r²SCAN+rVV10": 0.57, "CCSD(T) on a cluster": 0.37, "HSE06-D3(BJ)": 0.47, "rev-vdW-DF2": 0.51, "RPBE": 0.24, "ωB97M-V on a cluster": 0.43}, "agreement": "The slab's 3 methods with dispersion agree on the sign, and span 0.10 eV, or 18% of r²SCAN+rVV10's value. RPBE, without dispersion, has the same sign as r²SCAN+rVV10.", "zero_point_term_to_add_eV": {"r²SCAN+rVV10": -0.06}}], "rate_constants": {"about": "log₁₀ of rates in s⁻¹ over one saddle at one site, by harmonic transition-state theory. Each takes its method's energies, and r²SCAN+rVV10's quantum vibrations of the atoms that the zero-point terms cover, with those under 50 cm⁻¹ raised to that. The spread is that of the methods with dispersion. It isn't the whole error, since tunnelling, other paths, anharmonic motion and the other atoms' entropy are left out. None is given where a barrier is too low for the theory, or from a molecule that the method binds by under 3kT. They haven't been checked against measurements, and aren't rates of growth or etching.", "tables": [{"of": "From the gas over the saddle. It's for a free site and an ideal gas at 1 Torr, and holds while adsorbed molecules mostly desorb again. None is given where they would mostly fill the site. The products lie above this saddle, so the whole step can be far slower.", "rates": [{"celsius": 200, "log10_per_second": {"r²SCAN+rVV10": 2.4, "CCSD(T) on a cluster": 1.0, "HSE06-D3(BJ)": 1.8, "rev-vdW-DF2": 1.9, "RPBE": -1.3, "ωB97M-V on a cluster": 1.1}, "spread_in_decades": 1.4}, {"celsius": 300, "log10_per_second": {"r²SCAN+rVV10": 2.3, "CCSD(T) on a cluster": 1.1, "HSE06-D3(BJ)": 1.8, "rev-vdW-DF2": 1.8, "RPBE": -0.8, "ωB97M-V on a cluster": 1.2}, "spread_in_decades": 1.2}, {"celsius": 400, "log10_per_second": {"r²SCAN+rVV10": 2.2, "CCSD(T) on a cluster": 1.2, "HSE06-D3(BJ)": 1.7, "rev-vdW-DF2": 1.8, "RPBE": -0.4, "ωB97M-V on a cluster": 1.2}, "spread_in_decades": 1.0}]}, {"of": "From the adsorbed complex over the saddle. The molecule can desorb instead, so this doesn't rank gases by how readily they react. The products lie above this saddle, so the whole step can be far slower.", "rates": [{"celsius": 100, "log10_per_second": {"r²SCAN+rVV10": 0.9, "CCSD(T) on a cluster": 0.8, "HSE06-D3(BJ)": 1.2, "rev-vdW-DF2": 1.1, "RPBE": 3.2, "ωB97M-V on a cluster": 0.8}, "spread_in_decades": 0.4}, {"celsius": 200, "log10_per_second": {"r²SCAN+rVV10": 3.2, "CCSD(T) on a cluster": 3.2, "HSE06-D3(BJ)": 3.5, "rev-vdW-DF2": 3.4, "RPBE": 5.1, "ωB97M-V on a cluster": 3.2}, "spread_in_decades": 0.3}, {"celsius": 300, "log10_per_second": {"r²SCAN+rVV10": 4.8, "CCSD(T) on a cluster": 4.7, "HSE06-D3(BJ)": 5.0, "rev-vdW-DF2": 4.9, "RPBE": 6.3, "ωB97M-V on a cluster": 4.7}, "spread_in_decades": 0.3}, {"celsius": 400, "log10_per_second": {"r²SCAN+rVV10": 5.9, "CCSD(T) on a cluster": 5.8, "HSE06-D3(BJ)": 6.1, "rev-vdW-DF2": 6.0, "RPBE": 7.2, "ωB97M-V on a cluster": 5.8}, "spread_in_decades": 0.3}]}, {"of": "Backwards from the path's end over the saddle. The molecule can desorb instead, so this doesn't rank gases by how readily they react.", "rates": [{"celsius": 100, "log10_per_second": {"r²SCAN+rVV10": null, "CCSD(T) on a cluster": null, "HSE06-D3(BJ)": null, "rev-vdW-DF2": 11.6, "RPBE": null, "ωB97M-V on a cluster": null}}, {"celsius": 200, "log10_per_second": {"r²SCAN+rVV10": null, "CCSD(T) on a cluster": null, "HSE06-D3(BJ)": null, "rev-vdW-DF2": 11.7, "RPBE": null, "ωB97M-V on a cluster": null}}, {"celsius": 300, "log10_per_second": {"r²SCAN+rVV10": null, "CCSD(T) on a cluster": null, "HSE06-D3(BJ)": null, "rev-vdW-DF2": 11.8, "RPBE": null, "ωB97M-V on a cluster": null}}, {"celsius": 400, "log10_per_second": {"r²SCAN+rVV10": null, "CCSD(T) on a cluster": null, "HSE06-D3(BJ)": null, "rev-vdW-DF2": 11.8, "RPBE": null, "ωB97M-V on a cluster": null}}]}]}, "notes": ["HSE06-D3(BJ)'s exact exchange is on VASP's coarser grid (PRECFOCK = Fast). "], "states": {"about": "All of these are r²SCAN+rVV10's, unless a key names another method. An atom's number is its place in the cell, and a bonded neighbour is any atom within about 1.3 times the sum of the covalent radii, which at a saddle can be a mere contact. Energies count from the surface before the step, with any arriving gas far away. An imaginary wavenumber is from DFT's curvature along a direction that the optimiser's model gave, so its size is roughly a lower limit. Stiff vibrations are the harmonic ones above 1300 cm⁻¹, of the atoms around the reacting bonds alone. A slab's gap and edges are those of the whole thin slab at its k-points, surface states and underside included, so they aren't the material's own. Where a molecule has no bound empty level, its LUMO is a state of its box. The dipole is the whole cell's, and is positive where its positive end is on top. Bader's charges are from VASP's smooth valence density, in basins that critic2 found, and in tests lay up to 0.23 e from those of our DFT code (about 6% of Si's, and 10% of H's). ", "in_order": [{"state": "the surface before the step", "is": "a minimum", "lengths_Å": {"H108–F115": 2.28, "O104–H108": 0.97, "Nb112–F115": 1.89}, "stiff_vibrations_per_cm": [3749], "bonded_neighbours_Å": {"O104": "H108 0.97, Si81 1.67, Nb112 2.33", "H108": "O104 0.97", "Nb112": "F113 1.83, F115 1.89, F116 1.90, F114 1.91, O98 1.90, O104 2.33", "F115": "Nb112 1.89"}, "bader_charges_e": {"O104": -1.47, "H108": 0.7, "Nb112": 3.05, "F115": -0.64}, "gap_eV": {"r²SCAN+rVV10": 4.12, "HSE06-D3(BJ)": 5.4}, "band_edges_from_the_vacuum_eV": {"r²SCAN+rVV10": {"highest_filled": -8.38, "lowest_empty": -4.26}, "HSE06-D3(BJ)": {"highest_filled": -9.33, "lowest_empty": -3.93}}, "dipole_e_Å": -0.33}, {"state": "the arriving gas", "is": "a molecule of H₂O", "lengths_Å": {"O117–H118": 0.96}, "stiff_vibrations_per_cm": [1629, 3778, 3882], "bonded_neighbours_Å": {"O117": "H118 0.96, H119 0.96", "H118": "O117 0.96"}, "bader_charges_e": {"O117": -1.25, "H118": 0.62}, "homo_lumo_gap_eV": {"r²SCAN+rVV10": 7.19, "HSE06-D3(BJ)": 7.95}}, {"state": "the adsorbed complex", "is": "a minimum off the path, the lowest that was found with the gas whole, which may lie at another site", "energy_eV": -0.97, "lengths_Å": {"O117–H118": 0.97, "O117–H108": 1.46, "H118–O106": 2.04}, "stiff_vibrations_per_cm": [1448, 1628, 2313, 3588, 3802], "bonded_neighbours_Å": {"O106": "H110 0.97, Si83 1.63", "H108": "O104 1.05", "O117": "H119 0.96, H118 0.97", "H118": "O117 0.97"}, "bader_charges_e": {"O106": -1.49, "H108": 0.69, "O117": -1.31, "H118": 0.69, "sum over the atoms from the gas": 0.06}, "gap_eV": {"r²SCAN+rVV10": 4.35, "HSE06-D3(BJ)": 5.59}, "dipole_e_Å": -0.24}, {"state": "the path's start", "is": "a minimum", "energy_eV": -0.62, "lengths_Å": {"Nb112–O117": 2.28, "H118–O104": 1.58, "H108–F115": 1.94, "O117–H118": 1.01, "O104–H108": 0.97, "Nb112–F115": 1.96}, "other_bonds_since_the_reactants": "O104–Nb112 parted"}, {"state": "the saddle", "is": "a saddle", "energy_eV": -0.09, "lengths_Å": {"Nb112–O117": 1.99, "H118–O104": 0.98, "H108–F115": 1.08, "O117–H118": 2.15, "O104–H108": 1.27, "Nb112–F115": 2.19}, "angles_deg": {"H118–O117–Nb112": 116, "F115–Nb112–O117": 82, "O117–H118–O104": 125, "H108–O104–H118": 104, "O104–H108–F115": 175, "Nb112–F115–H108": 113}, "stiff_vibrations_per_cm": [1462, 1686, 3609, 3746], "bonded_neighbours_Å": {"O104": "H118 0.98, Si81 1.67", "H108": "F115 1.08", "Nb112": "F114 1.84, F113 1.88, F116 1.88, F115 2.19, O98 1.91, O117 1.99", "F115": "H108 1.08, Nb112 2.19", "O117": "H119 0.97, Nb112 1.99", "H118": "O104 0.98"}, "bader_charges_e": {"O104": -1.46, "H108": 0.72, "Nb112": 3.03, "F115": -0.77, "O117": -1.24, "H118": 0.72}, "gap_eV": {"r²SCAN+rVV10": 4.66, "HSE06-D3(BJ)": 5.91}, "dipole_e_Å": -0.42, "other_bonds_since_the_reactants": "O104–Nb112 parted"}, {"state": "the path's end", "is": "a minimum", "energy_eV": -0.11, "lengths_Å": {"Nb112–O117": 1.98, "H118–O104": 0.98, "H108–F115": 1.07, "O117–H118": 2.78, "O104–H108": 1.27, "Nb112–F115": 2.17}, "stiff_vibrations_per_cm": [1433, 1758, 3522, 3755], "bonded_neighbours_Å": {"O104": "H118 0.98, Si81 1.67", "H108": "F115 1.07", "Nb112": "F114 1.85, F113 1.88, F116 1.90, F115 2.17, O98 1.91, O117 1.98", "F115": "H108 1.07, Nb112 2.17", "O117": "H119 0.97, Nb112 1.98", "H118": "O104 0.98"}, "bader_charges_e": {"O104": -1.46, "H108": 0.73, "Nb112": 3.04, "F115": -0.77, "O117": -1.22, "H118": 0.72}, "gap_eV": {"r²SCAN+rVV10": 4.75, "HSE06-D3(BJ)": 5.99}, "dipole_e_Å": -0.45, "other_bonds_since_the_reactants": "O104–Nb112 parted"}, {"state": "the surface after the step", "is": "a minimum", "lengths_Å": {"Nb112–O117": 1.94, "H118–O104": 0.97, "O117–H118": 3.04}, "stiff_vibrations_per_cm": [3757, 3765], "bonded_neighbours_Å": {"O104": "H118 0.97, Si81 1.67, Nb112 2.35", "Nb112": "F114 1.84, F113 1.90, F116 1.92, O98 1.90, O117 1.94, O104 2.35", "O117": "H119 0.97, Nb112 1.94", "H118": "O104 0.97"}, "bader_charges_e": {"O104": -1.45, "Nb112": 3.01, "O117": -1.19, "H118": 0.68}, "gap_eV": {"r²SCAN+rVV10": 4.34, "HSE06-D3(BJ)": 5.58}, "band_edges_from_the_vacuum_eV": {"r²SCAN+rVV10": {"highest_filled": -8.3, "lowest_empty": -3.96}, "HSE06-D3(BJ)": {"highest_filled": -9.24, "lowest_empty": -3.66}}, "dipole_e_Å": -0.22}, {"state": "the leaving gas", "is": "a molecule of HF", "lengths_Å": {"H108–F115": 0.92}, "stiff_vibrations_per_cm": [4050], "bonded_neighbours_Å": {"H108": "F115 0.92", "F115": "H108 0.92"}, "bader_charges_e": {"H108": 0.76, "F115": -0.76}, "homo_lumo_gap_eV": {"r²SCAN+rVV10": 9.72, "HSE06-D3(BJ)": 10.72}}]}, "structures": {"about": "Positions in Å of the reacting groups and the atoms that hold them, with the vacuum along +z. The slab is periodic in its plane, so two bonded atoms may be printed a cell apart. The minima and saddles are r²SCAN+rVV10's.", "the path's start": "Si81 5.17 12.31 12.79; O98 1.30 11.07 13.85; O104 4.90 11.77 14.32; H108 4.42 12.42 14.86; Nb112 1.45 11.12 15.73; F113 2.22 10.92 17.44; F114 0.69 9.44 15.91; F115 2.61 12.68 15.53; F116 -0.03 12.15 16.15; O117 3.36 9.96 15.30; H118 4.04 10.56 14.85; H119 3.74 9.71 16.16", "the saddle": "Si81 5.16 12.25 12.72; O98 1.35 11.05 13.87; O104 4.93 11.63 14.26; H108 3.98 12.13 14.94; Nb112 1.59 10.94 15.76; F113 2.24 10.83 17.52; F114 0.22 9.74 16.03; F115 3.11 12.49 15.47; F116 0.67 12.55 16.11; O117 3.14 9.75 15.36; H118 4.79 10.67 14.34; H119 3.59 9.50 16.18", "the path's end": "Si81 5.14 12.19 12.69; O98 1.39 11.09 13.84; O104 4.99 11.38 14.14; H108 4.11 11.74 14.98; Nb112 1.53 10.89 15.74; F113 1.98 10.62 17.55; F114 -0.09 10.00 15.89; F115 3.33 12.09 15.63; F116 0.92 12.66 16.06; O117 2.81 9.43 15.40; H118 5.07 10.41 14.10; H119 3.18 9.10 16.23"}, "run_times": ["search for the lowest product with the learned potential PET-MAD and D3(BJ), 2 runs (118 to 119 atoms): 316 to 608 s each on 16 vCPUs (AMD EPYC).", "first guesses at the step's saddles with the learned potential PET-MAD and D3(BJ), 2 runs (118 to 119 atoms): 438 to 584 s each on 16 vCPUs (AMD EPYC).", "relaxations with a learned potential, and not DFT, 3 runs (116 to 119 atoms): 41 to 60 s each on one shared H100.", "checks of the proposed structures with the learned potential PET-MAD and D3(BJ), 3 runs (118 to 119 atoms): 36 to 482 s each on 8 vCPUs (AMD EPYC, Intel Xeon).", "search for the step's paths with the learned potential PET-MAD and D3(BJ) (119 atoms): 5,669 s on 16 vCPUs (Intel Xeon).", "searches for saddles and their ends with a learned potential, and not DFT, 3 runs (119 atoms): 14 to 395 s each on one shared H100.", "single points of a molecule or a capped cluster in HSE06-D3(BJ), ωB97M-V, r²SCAN+rVV10, in a triple-zeta basis, in PySCF, 7 runs (2 to 16 atoms): 7 to 184 s each on 8 vCPUs (AMD EPYC).", "CCSD(T) of a molecule or a capped cluster in a triple-zeta basis, with MP2 in a quadruple-zeta one, in PySCF, 5 runs (13 to 16 atoms): 740 to 2,016 s each on 16 vCPUs (AMD EPYC, Intel Xeon).", "CCSD(T) of a molecule or a capped cluster in a triple-zeta basis, with MP2 in a quadruple-zeta one, in PySCF, 2 runs (2 to 3 atoms): 6 to 9 s each on 8 vCPUs (AMD EPYC)."]}